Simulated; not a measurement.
{"formula": "Mg7Au2", "space_group": "P-3m1", "property": "orbital make-up of the electronic states", "method": {"name": "r²SCAN, with Löwdin's projections of the states", "program": "our DFT code", "known_error": "In our tests on 61 crystals, our DFT code and VASP agreed within 0.05 eV on a centre and 1 point on a share nine times in ten, but another choice of orbitals often changes a share by 10 to 60% of itself, and typically moves a centre by 0.1 eV, or by 0.3 for an early metal's d and 0.7 for a metal's p."}, "notes": ["Our DFT code projects the states on free atoms' orbitals, made orthogonal by Löwdin's method, and our own script averages over energy, so counts and shares are approximate.", "A shell's centre is the mean energy of the middle 80% of its filled states, over all its element's atoms, and its marks are the means around their 10% and 90% points. Its count includes its share of the bonds, so a formally empty shell has one too.", "Energies are from the Fermi level, and states are counted down to −12 eV. A shell may have gaps between its marks, so its centre is a mean and needn't be a level. Weight in a distant band can pull a mark far out, and the centre too.", "Densities of states are of both spins, and are converged to about 5%, except beside narrow peaks and in dips. Those at the Fermi level are averaged over about 0.1 eV, so beside a steep edge they take in its tail.", "These states are calculated without spin–orbit coupling, which would split Au 5d."], "caution": "Some of these results are doubtful; see the notes after them.", "structure": {"cell": {"a": 4.768, "c": 9.084}, "sites": [["Mg", "1a", 0, 0, 0], ["Mg", "2c", 0, 0, 0.3257], ["Mg", "2d", "1/3", "2/3", 0.1586], ["Mg", "2d", "1/3", "2/3", 0.5443], ["Au", "2d", "1/3", "2/3", 0.84]], "relaxed_in": "r²SCAN", "starting_structure": "a calculated one from the Alexandria database"}, "values": {"filled_shells": {"Au 5d": {"electrons_per_atom": 9.8, "centre_eV": -5.18, "lower_mark_eV": -5.6, "upper_mark_eV": -4.6}}, "states_at_the_fermi_level_per_eV_per_atom": 0.28, "mean_states_per_eV_per_atom_in_ranges_from_the_fermi_level": {"−1.5 to 0 eV": 0.32, "−0.3 to 0 eV": 0.3, "0 to 0.3 eV": 0.29, "0 to 1.5 eV": 0.32}, "shares_at_the_fermi_level_percent": {"Au 5d": 2, "the rest": 98}, "states_at_the_fermi_level_per_eV_per_atom_of_its_element": {"Au 5d": 0.029}}, "ground_state": {"method": "r²SCAN", "program": "our DFT code", "energy_above_hull_meV_per_atom": 75, "magnetic_order": "none"}, "notes_on_the_results": {"notes": ["Within 1.5 eV of the Fermi level the density of states, per eV and atom and averaged over about 0.1 eV, is highest (0.37) at +0.80 eV. Within 1.5 eV of the Fermi level it is lowest (0.28) at +0.45 eV.", "The rest of the states lies in shells that aren't named, such as most elements' outer s, or in no orbital, as between the atoms. At the Fermi level it is so large that the named shells are a poor description. Most metals' empty p shells aren't projected on, so their neighbours' counts and shares take in part of that weight."]}, "run_times": {"this_property": ["Our DFT code, r²SCAN single point with density of states (9 atoms, 324 k-points, 2,048-point k-mesh for the density of states): 14 s on 16 vCPUs (AMD EPYC)."]}}